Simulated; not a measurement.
{"series": "Core levels after adsorption of OHx on amorphous HfO₂ with 6.7 OH per nm²", "what_changes": "the number of H", "about": "These values are gathered from the members' own records, and the series may have further members that aren't given here. A pair of members is compared in the methods that have both. The methods disagree on it if two put it in opposite orders, each by more than any stated margin, and it's otherwise too close to tell if one is within that margin. Signs are counted likewise. A percentage is null where the mean size is within the margin. Agreement between methods doesn't show that they're right.", "quantities": [{"quantity": "O 1s binding energy from the clean face's vacuum level, in eV", "methods_and_checks": ["Plane-wave PAW DFT in VASP 6.6.1, as the difference of total energies with and without a core hole, corrected on a surface for the hole's periodic images. Each functional takes the same structure, which r²SCAN+rVV10 in our DFT code relaxed, mostly from a learned potential's proposal. Each element's binding energies are tied to one measured line, so the functionals' agreement on their size shows little, and it's their changes between members that test them. The runs have a frozen core, and on our test molecules r²SCAN's 2p shifts of Al, Si, P and S were on average 6 to 7% larger than all-electron PySCF's, by up to 0.6 eV, and some metals' were off by as large a share or more. A small shift whose initial- and final-state parts nearly cancel can be off by a larger one. A member with unlike atoms of an element gives the sort that its note names. Unless the quantity names an element, that atom can be of another element from one member to the next, as the one that binds comes first. Outside metals each face has its own zero, its vacuum level, so a change of binding energy between faces includes that of their potentials, and spectra wouldn't show it as it stands. Members can differ in their site and coverage, and their own records have the known errors."], "members": [{"member": "O", "note": "1s of O, bonded to O and 2 Hf of the surface; its own record has a doubt; its sort is unchecked against measurements. Its energy was slow to settle, probably as electrons drifted into a level that the hole pulls down, so every functional's value may include some or all of that transfer.", "r²SCAN": 536.44, "HSE06": 536.53, "PBEsol": 536.54}, {"member": "H2O", "note": "1s of O in H2O, bonded to 2 H, and to Hf of the surface; its sort is unchecked against measurements", "r²SCAN": 537.86, "HSE06": 537.89, "PBEsol": 537.76}], "agreement": {"margin": 0.1, "all methods": {"on_each_member's_sign": {"agree": 2, "disagree": 0}, "on_each_pair's_order": {"agree": 1, "disagree": 0}}, "HSE06 against r²SCAN": {"on_each_member's_sign": {"agree": 2, "disagree": 0}, "on_each_pair's_order": {"agree": 1, "disagree": 0}, "mean_difference": 0.06, "mean_absolute_difference_as_percent_of_the_mean_size": 0.0, "mean_absolute_difference_in_changes_between_members_as_percent_of_their_mean_size": 4.2}, "PBEsol against r²SCAN": {"on_each_member's_sign": {"agree": 2, "disagree": 0}, "on_each_pair's_order": {"agree": 1, "disagree": 0}, "mean_difference": 0.0, "mean_absolute_difference_as_percent_of_the_mean_size": 0.0, "mean_absolute_difference_in_changes_between_members_as_percent_of_their_mean_size": 14.1}}}, {"quantity": "shift from the substrate's own line, of a surface atom that the species has changed, in eV", "methods_and_checks": ["Plane-wave PAW DFT in VASP 6.6.1, as the difference of total energies with and without a core hole, corrected on a surface for the hole's periodic images. Each functional takes the same structure, which r²SCAN+rVV10 in our DFT code relaxed, mostly from a learned potential's proposal. Each element's binding energies are tied to one measured line, so the functionals' agreement on their size shows little, and it's their changes between members that test them. The runs have a frozen core, and on our test molecules r²SCAN's 2p shifts of Al, Si, P and S were on average 6 to 7% larger than all-electron PySCF's, by up to 0.6 eV, and some metals' were off by as large a share or more. A small shift whose initial- and final-state parts nearly cancel can be off by a larger one. A member with unlike atoms of an element gives the sort that its note names. Unless the quantity names an element, that atom can be of another element from one member to the next, as the one that binds comes first. Outside metals each face has its own zero, its vacuum level, so a change of binding energy between faces includes that of their potentials, and spectra wouldn't show it as it stands. Members can differ in their site and coverage, and their own records have the known errors."], "members": [{"member": "O", "note": "4f7/2 of surface Hf bonded to 6 O, and to O of the species; its sort is unchecked against measurements", "r²SCAN": 0.23, "HSE06": 0.27, "PBEsol": 0.2}, {"member": "H2O", "note": "4f7/2 of surface Hf bonded to 6 O, and to O of the species; its sort is unchecked against measurements", "r²SCAN": 0.38, "HSE06": 0.4, "PBEsol": 0.34}], "agreement": {"margin": 0.1, "all methods": {"on_each_member's_sign": {"agree": 2, "disagree": 0}, "on_each_pair's_order": {"agree": 1, "disagree": 0}}, "HSE06 against r²SCAN": {"on_each_member's_sign": {"agree": 2, "disagree": 0}, "on_each_pair's_order": {"agree": 1, "disagree": 0}, "mean_difference": 0.03, "mean_absolute_difference_as_percent_of_the_mean_size": 9.8, "mean_absolute_difference_in_changes_between_members_as_percent_of_their_mean_size": 13.3}, "PBEsol against r²SCAN": {"on_each_member's_sign": {"agree": 2, "disagree": 0}, "on_each_pair's_order": {"agree": 1, "disagree": 0}, "mean_difference": -0.035, "mean_absolute_difference_as_percent_of_the_mean_size": 11.5, "mean_absolute_difference_in_changes_between_members_as_percent_of_their_mean_size": 6.7}}}]}